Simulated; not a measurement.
{"formula": "Zr6Co2Rh", "space_group": "Immm", "property": "orbital make-up of the electronic states", "method": {"name": "r²SCAN, with Löwdin's projections of the states", "program": "our DFT code", "known_error": "In our tests on 61 crystals, our DFT code and VASP agreed within 0.05 eV on a centre and 1 point on a share nine times in ten, but another choice of orbitals often changes a share by 10 to 60% of itself, and typically moves a centre by 0.1 eV, or by 0.3 for an early metal's d and 0.7 for a metal's p."}, "notes": ["Our DFT code projects the states on free atoms' orbitals, made orthogonal by Löwdin's method, and our own script averages over energy, so counts and shares are approximate.", "A shell's centre is the mean energy of the middle 80% of its filled states, over all its element's atoms, and its marks are the means around their 10% and 90% points. Its count includes its share of the bonds, so a formally empty shell has one too.", "Energies are from the Fermi level, and states are counted down to −12 eV, or −17 for Zr 4d. A shell may have gaps between its marks, so its centre is a mean and needn't be a level. Weight in a distant band can pull a mark far out, and the centre too.", "Densities of states are of both spins, and are converged to about 5%, except beside narrow peaks and in dips. Those at the Fermi level are averaged over about 0.1 eV, so beside a steep edge they take in its tail.", "The rest of the states lies in shells that aren't named, such as most elements' outer s, or in no orbital, as between the atoms. Most metals' empty p shells aren't projected on, so their neighbours' counts and shares take in part of that weight.", "The remaining notes are on the crystal's structure and ground state.", "r²SCAN puts the magnetic metals Cr, Fe and Co too low in energy beside many of their compounds, so one that has been made can seem unstable, most of all where that element is among its competing phases."], "values": {"filled_shells": {"Zr 4d": {"electrons_per_atom": 3.1, "centre_eV": -1.98, "lower_mark_eV": -3.7, "upper_mark_eV": -0.4}, "Co 3d": {"electrons_per_atom": 7.9, "centre_eV": -2.13, "lower_mark_eV": -3.2, "upper_mark_eV": -1.0}, "Rh 4d": {"electrons_per_atom": 8.3, "centre_eV": -2.94, "lower_mark_eV": -3.9, "upper_mark_eV": -1.6}}, "states_at_the_fermi_level_per_eV_per_atom": 0.77, "mean_states_per_eV_per_atom_in_ranges_from_the_fermi_level": {"−1.5 to 0 eV": 0.98, "−0.3 to 0 eV": 0.79, "0 to 0.3 eV": 0.85, "0 to 1.5 eV": 1.2}, "shares_at_the_fermi_level_percent": {"Zr 4d": 67, "Co 3d": 13, "Rh 4d": 5, "the rest": 16}, "states_at_the_fermi_level_per_eV_per_atom_of_its_element": {"Zr 4d": 0.77, "Co 3d": 0.43, "Rh 4d": 0.33}}, "structure": {"cell": {"a": 8.322, "b": 8.772, "c": 9.397}, "sites": [["Zr", "8l", 0, 0.2982, 0.2181], ["Zr", "8m", 0.2101, 0, 0.1706], ["Zr", "8n", 0.3047, 0.3161, 0], ["Co", "4g", 0, 0.1475, 0], ["Co", "4i", 0, 0, 0.363], ["Rh", "2b", 0, 0.5, 0.5], ["Rh", "2d", 0.5, 0, 0.5]], "relaxed_in": "r²SCAN", "starting_structure": "a calculated one from the Alexandria database"}, "ground_state": {"method": "r²SCAN", "program": "our DFT code", "energy_above_hull_meV_per_atom": 48, "magnetic_order": "none"}, "notes_on_the_results": {"notes": ["Within 1.5 eV of the Fermi level the density of states, per eV and atom and averaged over about 0.1 eV, is highest (1.41) at +1.00 eV. Within 1.5 eV of the Fermi level it is lowest (0.77) at the Fermi level."]}, "run_times": {"this_property": ["Our DFT code, r²SCAN single point with density of states (18 atoms, 6×6×6 k-mesh, 11×11×11 k-mesh for the density of states): 89 s on 16 vCPUs (AMD EPYC)."]}}